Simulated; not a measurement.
{"formula": "B4C", "space_group": "R-3m", "property": "the elastic constants, and the bulk, shear and Young's moduli", "method": {"name": "small strains, starting from the crystal as relaxed in r²SCAN", "program": "VASP 6.6.1", "run_in": "r²SCAN", "as_run": ["VASP strained the relaxed crystal, in r²SCAN."], "in_general": "The cell is strained slightly along each independent direction, its atoms are relaxed, and the elastic constants are read from the stresses, in the ground state's own method and magnetic order. The moduli are Hill's means for a dense polycrystal at 0 K. They say how a perfect crystal gives at first, and nothing of when it yields or breaks. Our DFT code, VASP or ABINIT gives the forces and stresses, and our own scripts fit the constants to them. Outside our DFT code they also relax the atoms, and they correct VASP's stress for its cutoff.", "caveats": ["This is the ideal B₁₂(CCC) structure that was first published. Real boron carbide has mostly B₁₁C icosahedra and C–B–C chains, and a model of that is calculated apart."]}, "notes": ["VASP strained the relaxed crystal, in r²SCAN."], "values": {"bulk_modulus_in_GPa": 233, "shear_modulus_in_GPa": 189, "Young's_modulus_in_GPa": 446}, "structure": {"cell": {"a": 5.632, "c": 12.07}, "sites": [["B", "18h", 0.108, 0.892, 0.3861], ["B", "18h", 0.166, 0.834, 0.1404], ["C", "3a", 0, 0, 0], ["C", "6c", 0, 0, 0.1098]], "relaxed_in": "r²SCAN", "starting_structure": "a calculated one from the Materials Project"}, "notes_on_the_results": {"notes": ["Elastic constants in GPa (atoms relaxed under strains of about 1%, x along a and y in the plane of a and b): C₁₁ = 523, C₁₂ = 111, C₁₃ = 70.9, C₃₃ = 547, C₄₄ = 155, C₁₄ = 17.7.", "A polycrystal, by Hill's mean: bulk modulus 233 GPa, shear modulus 189 GPa, Young's modulus 446 GPa, Poisson's ratio 0.18."]}, "run_times": {"this_calculation": ["The learned potential PET-OMat, finite-difference Hessian to precondition DFT's relaxation, 5 runs (15 atoms): 10 to 11 s each on 4 vCPUs (AMD EPYC), summing to 51 s.", "VASP, r²SCAN relaxation in a fixed cell for the elastic constants, 4 runs (15 atoms, 175 k-points): from 88 s (3 steps) to 2.0 min (4 steps) on 16 vCPUs (AMD EPYC), summing to 6.8 min.", "VASP, r²SCAN relaxation in a fixed cell for the elastic constants (15 atoms, 175 k-points, 2 steps): 88 s on 4 vCPUs (AMD EPYC).", "Together these used 2.0 vCPU-hours."]}}